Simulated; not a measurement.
{"formula": "Ge", "space_group": "Fd-3m", "property": "point defect", "of": {"defect": "Ga on Ge's site", "site": ["Ge", "96g", 0.0674, 0.0674, 0.3704]}, "method": {"name": "DD-RSH-CAM supercell at one k-point, with the atoms held where r²SCAN left them after a search in PBEsol, and corrected for its size", "program": "VASP 6.6.1, with our DFT code for the band gap and the permittivities, and pydefect 0.10.1 for the correction", "known_error": "Four deep acceptors' levels were 0.4 to 1.2 eV deeper than measured."}, "notes": ["Charges from +3 to −1 were calculated, in a supercell of 68 atoms whose images lie 10.8 Å apart. There, at one mean-value k-point, away from Γ, VASP relaxed 15 defect structures with PBEsol, and then, with r²SCAN, the best at each charge that the defect held. A relaxation stops, often at its first step in the second functional, once it is predicted to gain under 4 meV more in the first or 8 meV in the second, and that gain is counted. One that runs out of steps may have up to 50 meV left. The size correction (after Kumagai and Oba) uses a static permittivity of 11.6. Of three sites it is on the one that is lowest at a charge of −1, by 0.17 and 0.24 eV in PBEsol. Its other charges were started only there, and on another site its levels may differ.", "VASP then ran DD-RSH-CAM on four of the defect's structures and on the perfect cell, with the atoms held. Those are the states that were stable in r²SCAN or might become so, and the hybrid hasn't tested any other charge. The valence-band top is the perfect cell's highest level, moved by r²SCAN's step from its k-point to the true top, and the gap of 1.5 eV is DD-RSH-CAM's by our DFT code. DD-RSH-CAM's share of exact exchange falls from 100% at short range to 9% at long range, which is the inverse of the crystal's electronic permittivity, and is half way between at 0.4 Å.", "Only the nearest neighbours are listed, so longer bonds may be left out."], "caution": "Some of these results are doubtful; see the notes after them.", "structure": {"origin_choice": 2, "cell": {"a": 15.249}, "sites": [["Ge", "8a", 0.125, 0.125, 0.125], ["Ge", "32e", 0.2169, 0.2169, 0.2169], ["Ge", "96g", 0.0674, 0.0674, 0.3704]], "relaxed_in": "r²SCAN", "starting_structure": "a calculated one from the Materials Project"}, "values": {"host_band_gap_eV": 1.49, "stable_charges": [0, -1], "transition_levels": [{"charges": "0/-1", "above_valence_band_eV": null, "below_conduction_band_eV": null}]}, "ground_state": {"method": "r²SCAN", "program": "our DFT code", "energy_above_hull_meV_per_atom": 45, "magnetic_order": "none"}, "notes_on_the_results": {"notes": ["A carrier is widely spread in the hybrid. In so small a cell its exchange with itself and the size correction then make its level too deep, so that isn't settled. In our tests such acceptors came out 0.15 to 0.35 eV deeper than measured.", "A charge of +1 isn't counted, since its last carriers are probably the band's own, which only so small a cell holds near the defect.", "As the Fermi level rises through the gap, the defect's charge seems to go from +1 to 0, then −1. (+1/0) isn't settled, and came out 0.10 eV above the valence-band top and 1.40 eV below the conduction-band bottom. (0/−1) isn't settled, and came out 0.50 eV above the valence-band top and 1.00 eV below the conduction-band bottom.", "Counting from the valence-band top, the study from r²SCAN's energies, in HSE06's gap of 1.4 eV, has (0/−1) at 0.26 eV. That puts (0/−1) 1.16 eV below HSE06's conduction-band bottom.", "At a charge of −1, it has 4 Ge at 2.42 to 2.46 Å, where Ge had 4 Ge at 2.45 to 2.48 Å. At a charge of 0, with one unpaired electron and 43% of the atoms' spin on one Ge and one Ga, it has 4 Ge at 2.43 to 2.55 Å, where Ge had 4 Ge at 2.45 to 2.48 Å. At a charge of +1, it has 4 Ge at 2.44 to 2.61 Å, where Ge had 4 Ge at 2.45 to 2.48 Å.", "At a charge of +1 a carrier has a wide orbital, which in so small a cell gains up to 0.13 eV too much by exchange with itself, so it may be bound that much less.", "The remaining notes are on the crystal's structure and ground state.", "Another structure of this formula, a measured one (COD 9011999) in space group Fd-3m too but with its atoms arranged differently, lies 44 meV per atom below the crystal.", "At its size, the gap in r²SCAN is typically 20 to 40% too narrow, by our tests, and can be under half the real one."]}, "run_times": {"this_property": ["Our DFT code, r²SCAN DFPT permittivity and Born charges with their ground state (34 atoms, 3×3×3 k-mesh, 4×4×4 k-mesh for the density and further k-points of its own for the field's response): 3.1 min on 16 vCPUs (AMD EPYC).", "Our DFT code, RPA@r²SCAN dielectric matrix at one q-point with its ground state (34 atoms, 1 k-point, 3,698 empty bands, 100 eV screening cutoff): 3.1 min on 16 vCPUs (AMD EPYC).", "Our DFT code, DD-RSH-CAM single point (34 atoms, 16 k-points): 2.5 min on 16 vCPUs (AMD EPYC).", "Our DFT code, DD-RSH-CAM's screened stand-in single point with band energies (34 atoms, 16 k-points, bands at 1 k-point): 2.2 min on 32 vCPUs (AMD EPYC).", "Our DFT code, r²SCAN single point (34 atoms, 16 k-points): 17 s on 4 vCPUs (AMD EPYC).", "Our DFT code, HSE06 single point with band energies (34 atoms, 16 k-points, bands at 1 k-point): 1.9 min on 32 vCPUs (AMD EPYC).", "Our DFT code, r²SCAN single point with band energies (34 atoms, 3×3×3 k-mesh, bands at 4 k-points): 10 s on 16 vCPUs (AMD EPYC).", "Our DFT code, r²SCAN DFPT Γ-point phonons, permittivity and Born charges with their ground state (34 atoms, 3×3×3 k-mesh, 4×4×4 k-mesh for the density and further k-points of its own for the field's response): 4.8 min on 16 vCPUs (AMD EPYC).", "pydefect, finite-size charge corrections, 20 runs: 2 to 4 s each on 4 vCPUs (AMD EPYC), summing to 60 s.", "Its runs, timed or not, include those on the perfect crystal, and the semilocal search for the defect's structures."]}}